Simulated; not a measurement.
{"formula": "Ho5Si3C", "space_group": "P6_3/mcm", "property": "orbital make-up of the electronic states", "method": {"name": "r²SCAN, with Löwdin's projections of the states", "program": "our DFT code", "known_error": "In our tests on 61 crystals, our DFT code and VASP agreed within 0.05 eV on a centre and 1 point on a share nine times in ten, but another choice of orbitals often changes a share by 10 to 60% of itself, and typically moves a centre by 0.1 eV, or by 0.3 for an early metal's d and 0.7 for a metal's p."}, "notes": ["Our DFT code projects the states on free atoms' orbitals, made orthogonal by Löwdin's method, and our own script averages over energy, so counts and shares are approximate.", "A shell's centre is the mean energy of the middle 80% of its filled states, over all its element's atoms, and its marks are the means around their 10% and 90% points. Its count includes its share of the bonds, so a formally empty shell has one too.", "Energies are from the Fermi level, and states are counted down to −17 eV. A shell may have gaps between its marks, so its centre is a mean and needn't be a level. Weight in a distant band can pull a mark far out, and the centre too.", "Densities of states are of both spins, and are converged to about 5%, except beside narrow peaks and in dips. Those at the Fermi level are averaged over about 0.1 eV, so beside a steep edge they take in its tail.", "The rest of the states lies in shells that aren't named, such as most elements' outer s, or in no orbital, as between the atoms. Most metals' empty p shells aren't projected on, so their neighbours' counts and shares take in part of that weight.", "The d shell of Ho is wide enough to take in part of the neighbours' states, so its weight in the filled states and at the Fermi level can be too high.", "The remaining notes are on the crystal's structure and ground state.", "Ho is calculated as trivalent, with its 4f electrons held in the core, so their moment and levels are left out. Its PAW file is pslibrary's, regenerated with an added f projector that was set by agreement with VASP."], "values": {"filled_shells": {"Ho 5d": {"electrons_per_atom": 2.0, "centre_eV": null, "lower_mark_eV": null, "upper_mark_eV": -0.4}, "Si 3p": {"electrons_per_atom": 3.1, "centre_eV": -1.82, "lower_mark_eV": -3.5, "upper_mark_eV": -0.5}, "C 2p": {"electrons_per_atom": 3.2, "centre_eV": -1.72, "lower_mark_eV": -3.2, "upper_mark_eV": -0.6}}, "states_at_the_fermi_level_per_eV_per_atom": 0.7, "mean_states_per_eV_per_atom_in_ranges_from_the_fermi_level": {"−1.5 to 0 eV": 0.68, "−0.3 to 0 eV": 0.65, "0 to 0.3 eV": 0.39, "0 to 1.5 eV": 0.45}, "shares_at_the_fermi_level_percent": {"Ho 5d": 54, "Si 3p": 30, "C 2p": 12, "the rest": 4}, "states_at_the_fermi_level_per_eV_per_atom_of_its_element": {"Ho 5d": 0.68, "Si 3p": 0.64, "C 2p": 0.76}}, "structure": {"cell": {"a": 8.374, "c": 6.401}, "sites": [["Ho", "4d", "1/3", "2/3", 0], ["Ho", "6g", 0.2215, 0, 0.25], ["Si", "6g", 0.5892, 0, 0.25], ["C", "2b", 0, 0, 0]], "relaxed_in": "r²SCAN", "starting_structure": "a calculated one from the Materials Project"}, "ground_state": {"method": "r²SCAN", "program": "our DFT code", "energy_above_hull_meV_per_atom": 34, "magnetic_order_without_4f_moments": "none"}, "notes_on_the_results": {"notes": ["Part of Ho 5d lies far down, among the s bands, which pull its lower mark down to −7.2 eV, and can pull its centre too, which comes out at −2.30 eV, so neither is given as a value.", "Within 1.5 eV of the Fermi level the density of states, per eV and atom and averaged over about 0.1 eV, is highest (1.02) at −1.20 eV. It stays above half of that from −2.33 to −0.53 eV, which reaches beyond those 1.5 eV. Within 1.5 eV of the Fermi level it is lowest (0.18) at +0.25 eV.", "The remaining notes are on the crystal's structure and ground state.", "In r²SCAN the crystal came out without moments, but a metal with much Ho can have a lower state with weak 5d moments, as the element has. Its formation energy, and any height above the hull, would then be slightly too high."]}, "run_times": {"this_property": ["Our DFT code, r²SCAN single point with density of states (18 atoms, 150 k-points, 810-point k-mesh for the density of states): 25 s on 16 vCPUs (AMD EPYC)."]}}